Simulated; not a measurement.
{"formula": "PbYIO6", "space_group": "P-31c", "property": "effective masses", "method": {"name": "r²SCAN without spin–orbit coupling or phonons, as the bare bands' conductivity masses, averaged over each edge's carriers at 300 K", "program": "The DFT code and BoltzTraP2 26.3.1", "known_error": "In our tests against HSE06 with spin–orbit coupling, r²SCAN's mean masses were 8% off for the electrons of 12 semiconductors and 13% off for the holes of nine, which were mostly too light."}, "notes": ["A carrier's mass is the harmonic mean over directions.", "The distance to the next band is the least at one k-point, among the states within 0.1 eV of the edge.", "Spin–orbit coupling on its heavy atoms can change the masses markedly.", "The remaining notes are on the crystal's structure and ground state.", "The gap in r²SCAN is typically 20 to 30% too narrow, by our tests."], "values": {"electron_mass_mₑ": 0.73, "electron_masses_by_direction_mₑ": {"in the ab plane": 0.7, "along c": 0.79}, "electron_density_of_states_mass_mₑ": 0.7, "effective_density_of_conduction_states_at_300_K_per_cm3": 1.5e+19, "conduction_bottom_at": "Γ", "distance_to_the_next_conduction_band_eV": 0.74, "hole_mass_mₑ": 0.71, "hole_masses_by_direction_mₑ": {"in the ab plane": 0.79, "along c": 0.6}, "hole_density_of_states_mass_mₑ": 0.69, "effective_density_of_valence_states_at_300_K_per_cm3": 1.4e+19, "valence_top_at": "Γ", "distance_to_the_next_valence_band_eV": 0.91}, "structure": {"cell": {"a": 5.644, "c": 10.079}, "sites": [["Pb", "2b", 0, 0, 0], ["Y", "2c", "1/3", "2/3", 0.25], ["I", "2d", "2/3", "1/3", 0.25], ["O", "12i", 0.0498, 0.399, 0.644]], "relaxed_in": "r²SCAN", "starting_structure": "a calculated one from the Alexandria database"}, "ground_state": {"method": "r²SCAN", "program": "dft", "energy_above_hull_meV_per_atom": 37, "magnetic_order": "none"}, "run_times": {"this_property": ["r²SCAN single point with band energies (18 atoms, 48 k-points, bands at 35 k-points): 22 s on 4 vCPUs (Intel Xeon).", "r²SCAN single point with band energies, 4 runs (18 atoms, 48 k-points): from 9 s (bands at 320 k-points) to 18 s (bands at 177 k-points) on 16 vCPUs, summing to 47 s.", "BoltzTraP2, band interpolation and Boltzmann transport (18 atoms, 3 bands, 260 irreducible k-points): 3 s on 4 vCPUs (Intel Xeon).", "Together these used 14 vCPU-minutes."]}}